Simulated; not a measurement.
{"film": "Ru", "face": "Ru(0001)", "precursor": "Ru(Me-amd)2(CO)2", "co_reactants": ["CH3CH2I", "H2"], "abbreviations": {"HMe-amd": "N,N'-dimethylacetamidine, C4H10N2", "Me-amd": "N,N'-dimethylacetamidinate, C4H9N2"}, "about": "A calculated cycle of thermal atomic layer deposition (ALD), in growth on one face of the film itself, so it says nothing of nucleation on another material. Its values are calculated, and use a measurement only where they say so. The precursor and the process may never have been tried, and volatility wasn't calculated. * marks an adsorbed species, (g) a gas and (s) a solid. Formulas show which atoms are joined, and no multiple bonds.", "caveat": "In rev-vdW-DF2's tests of this slab with Cl, CO and an adatom, a finer k-mesh than the energies' moved an energy of adsorption by up to 0.01 eV (0.5%), a wider cell (where the site was the same) by 0.01 eV (0.6%), and more held layers by 0.07 eV (3.3%), where the percentages are of those energies' mean size.", "series": ["Thermal ALD on Ru(0001) with CH3CH2I and then H2, in which the metal's precursor changes", "Thermal ALD on Ru(0001) from Ru(Me-amd)2(CO)2, in which the co-reactant changes", "Thermal ALD from Ru(Me-amd)2(CO)2 and CH3CH2I and then H2, in which the film or its face changes"], "conditions": "Ru(Me-amd)2(CO)2 at 10 Pa for 2 s, then CH3CH2I at 100 Pa for 10 s, then H2 at 100 Pa for 10 s, each followed by 5 s in vacuum.", "method": {"slab": "The slab was cut from the crystal at rev-vdW-DF2's lattice (a = 2.711, c = 4.276 Å), and is 6.4 Å thick, with its lowest 50% of atoms held.", "dft": "Plane-wave PAW DFT in our DFT code. Each adsorbed fragment and each step was calculated alone on a slab about 11 to 14 Å wide. Learned potentials proposed poses and paths, and rev-vdW-DF2 gave the structures and the adsorbates' harmonic vibrations. r²SCAN+rVV10, optB88-vdW and RPBE are single points on those. optB88-vdW is close kin to rev-vdW-DF2, so their agreement shows little. RPBE has no dispersion, and can leave a molecule unbound on those structures, which acts as a false barrier to its landing, so its kinetics means little for bulky precursors.", "network": "The steps were listed by rule: the loss of each ligand, the scissions of small fragments, chosen transfers of H and of ligands, and the ways to volatile products. A step outside that list may be faster. A metal complex or silane that any of our cycles doses is taken only in the pose in which it lands, even where a step makes it on the face. Some have a form that is lower by 0.2 to about 2 eV, so such a step can be far too slow. A larger ligand breaks down only by the one or two routes that a rough search with the learned potential PET-MAD found easiest, and takes H in one order. That choice matters: for one Ru precursor, adding other cycles' carbon fragments cut the growth 7 to 600 times, and the precursor's own deposition thousands of times.", "rates": "Harmonic transition-state theory, on the adsorbates' own modes less a saddle's lowest, with those under 50 cm⁻¹ raised to that, and ideal gases with their full entropy. There's no tunnelling, and equivalent paths count once. Diffusion and a molecule's landing in its adsorbed state are assumed to have no barrier. An atom joins or leaves a solid, with no barrier, as a bare adatom. On a flat face a lone one usually lies well above the solid, so the last ligand may leave more easily at a real step or island. A metal atom can also do so with one of the face's O, as at a kink, and in a further run with one halogen. Either can give etching, which may or may not be real. Where DFT's layers of a compound film's own elements, or of Al or Zn, gather into islands, atoms also pass straight between those and the solids, which can speed etching as well as growth, though a step's values are a lone adatom's. Other atoms first have to leave theirs.", "simulation": "Our own mean-field rate equations, with 15 sites a nm² and nothing fitted to measurements, ran from the clean face for up to 100 cycles. Residues can go on building up for thousands, so even a growth that isn't marked as still changing may later fall, or stop. By-products never return, one with a metal, Si or B but no C or H leaves no faster than its vapour pressure in that functional allows (where it isn't also a reactant, and the calculated solids and 100 Pa of O2 can make it up; RPBE's is often many powers of ten above the others', and can give false etching), and the face keeps its structure. In a cycle, residues stay on top and block the face, and a solid that their chemical potentials favour is only noted. The precursor was also run by itself, on the steps that all its cycles on this face share, and once more with its metal's carbides, nitrides, oxides and phosphides free to grow and one atomic layer of the film within reach. Any carbon of its own can also become graphite, with no barrier, in a third such run, and in no other. In those three its own O, and its N except on a nitride, are crowded as its other fragments are. No other solid has a surface of its own, so the model can miss the growth of an oxide that ends a real window. The cycles ended sooner only where they repeated exactly, or were very slow to integrate. Any others are marked as still changing if their deposit varied by over 5% plus 0.005 atoms a nm² in the last 30, unless they swing. A swing's mean can depend on the time steps. Bare foreign adatoms that are under 1e-20 a site name no solid, unless the face also holds islands of them, or bare carbon chains.", "crowding": "A fragment's binding weakens as in DFT's layers of it, or of one with the same two or more atoms other than H, and steeply beyond the densest, which a small cell can make too sharp for a large ligand. Any other, and NH3, is raised by the layer's spreading pressure times its van der Waals footprint, and if it's volatile by at most its binding. Any attraction in DFT's layers is left out, unless single atoms gather into islands. A gas with a calculated vapour pressure counts as volatile above 1e-4 Pa, a sharp switch that can itself start or stop the growth. Only this cycle's own layers lend their curves, so another cycle on this face may crowd the same fragment differently. A molecule that may lie on top of the layer takes almost no room, so one that evaporates slowly can pile up past a layer. A metal complex's saddle is raised as its reactants are, and any other by the mean of its two sides. There are no hydrogen bonds between unlike species, so NH3 and H2O are hindered too much. In 5678 of our rev-vdW-DF2 calculations of a fragment or a saddle in a layer of another, made after this rule was chosen, the mean rise was 0.52 eV, and 0.80 eV by this rule, whose mean error was 0.50 eV (77% of the rises' mean size). 40% of those layers were of O, CO, Cl or F, and 75% on pure metals. A full layer can jam, since a step's products need their whole size in it, which can give a false lack of growth. Growth can be very sensitive to those sizes: making one residue 7% smaller cut one cycle's a hundredfold, and giving fragments that differ only in H their own sizes, in place of one, moved some onsets by over 200 K, in several functionals alike. The model also assumes that H crowds only H, that bare metal atoms crowd only each other, that a co-reactant's own O, N, halogen, Si, B, Al or Zn species crowd only each other (but for O beside a halide or oxide precursor), and that all the rest crowd each other. In DFT's layers those groups do crowd each other. The assumption stands in for a real layer's defects and for reactions on top of it, so the groups' amounts can add up to more than a real face holds. One further run has a single group. Where a layer was calculated in two cells, and its lone fragment binds more strongly in the wider one than in the narrower, that gain counts as part of the crowding here, also for the fragments that take its curve, and so isn't in the printed steps."}, "checks_against_measurements": ["This model missed our pass mark against published processes (70% of each outcome right, and temperatures within 50 K, better than guessing their median and 75% in order). So did an earlier version, whose cases guided its changes. It ran at its own doses, on flat faces, and is fitted to no case, but wasn't built blind to any. Growth counted, self-limited or not, at any temperature that the paper tried, unless one foreign solid stayed favoured. The figures are rev-vdW-DF2's. Its new cases are too few for a pass. Of 6 processes that grew the metal, it grew it in 3, but all of those are just old cases with one more dose. In 6 that grew an oxide or a nitride, it grew no metal, but nothing else either. For 7 precursors, its temperatures of decomposition were a mean 219 K from the published ones (42% of the absolute temperature; +162 K with its sign), or 120 K (23%; +40 K) if their carbon can become graphite, against 85 K for guessing their median. Many of the published ones are only upper bounds, and one is disputed. On the old cases, which are no test of the changes, it grew the metal in 19 of the 24 that did (RPBE in 4, and rev-vdW-DF2 in 2 if every adsorbate crowds every other), and wrongly in 3 of the 11 that didn't. It was off by 78 K (16%; +58 K) in 18 lowest reported temperatures of growth, against 47 K for guessing, and by 267 K (50%; +255 K) in 8 of decomposition, or 126 K (24%; +37 K) with graphite, against 86 K. Temperatures outside 50 to 650 °C count as those ends, and without graphite 9 of the 15 precursors didn't decompose below 650 °C. Most of the processes that grew the metal burn the ligands of Ru, Rh or Ir, and none confirms the model's growth from a chloride, or of a silicide or an aluminide.", "Against the tabulated enthalpies of 26 whole reactions of 12 precursors (halides, carbonyls and RuO₄), for each molecule of precursor, the mean absolute error was 1.57 eV (47% of the mean size) in rev-vdW-DF2, 1.59 (47%) in r²SCAN+rVV10, 1.94 (57%) in optB88-vdW and 1.76 (52%) in RPBE. Every one was too far uphill in every method, so the methods' spread doesn't show this error. VASP repeated three of them in all but RPBE, and was a further 0.05 to 0.36 eV uphill (2% to 13% of the error). In rev-vdW-DF2, 93 differences between them of over 0.3 eV (5.1 on average) were 15% off, and 95% had the right sign. So rev-vdW-DF2 missed our pass mark (0.5 eV and 15%). For 3 that burn two precursors' ligands, the mean absolute error was 5.53 eV (8.9% of the mean size) in rev-vdW-DF2, 4.46 (7.1%) in r²SCAN+rVV10, 5.67 (9.1%) in optB88-vdW and 4.88 (7.8%) in RPBE. So rev-vdW-DF2 missed our pass mark (the same).", "Against 15 barriers of small molecules on Ru, Rh, Ir and NiAl, derived from measurements (three are those of functionals that match molecular beams, one of them RPBE), the mean absolute error was 0.41 eV (46% of the mean size) in rev-vdW-DF2, 0.50 (55%) in r²SCAN+rVV10, 0.35 (39%) in optB88-vdW and 0.16 (18%) in RPBE. On average rev-vdW-DF2 put the 7 from the gas 0.56 eV (77%) too low, the 5 splittings on the surface 0.29 eV (31%) too low and the 3 recombinations 0.28 eV (22%) too high. In rev-vdW-DF2, 29 differences between them of over 0.2 eV (0.87 on average) were 58% off, and 86% had the right sign. So rev-vdW-DF2 missed our pass mark (0.2 eV and 25%, with differences under 50% off and 85% right in sign). RPBE met it. Trends between faces are barely tested. No measured case had a halogen, a precursor or a large ligand, or was on Mo or a silicide.", "Against 9 binding energies of H, O and small molecules on Ru, Rh and Ir, derived from measurements, the mean absolute error was 0.33 eV (29% of the mean size) in rev-vdW-DF2, 0.49 (43%) in r²SCAN+rVV10, 0.33 (29%) in optB88-vdW and 0.29 (25%) in RPBE. In rev-vdW-DF2, all of them were too strong. RPBE's error is mostly that of NH₃ and two alkanes, which it binds too weakly or not at all. In rev-vdW-DF2, 7 differences between them of over 0.2 eV (0.61 on average) were 25% off, and 100% had the right sign. So rev-vdW-DF2 missed our pass mark (0.2 eV and 25%, with differences under 50% off and 85% right in sign). Trends between faces are barely tested. No measured case had a halogen, a precursor or a large ligand, or was on Mo or a compound."], "this_network": {"fragments": 94, "steps": {"with a saddle": 138, "with no saddle on their lowest proposed path": 3, "with an estimated top": 5, "dropped, since a fragment of theirs falls apart by itself": 2}, "layers": 18}, "how_steps_are_given": "Each functional's list is the reaction energy and the barrier (electronic, in eV), and log10 of the rate constant per second at 200, 300 and 400 °C. All are for the bare face, and count from reactants that lie apart, so crowding changes them. A rate is the constant times each reactant's coverage, and a landing's is for one site at its dose's pressure. The bonds and the prefactor are rev-vdW-DF2's, and the prefactor goes with the electronic barrier at 300 °C. The lists of fastest steps rank only scissions, chosen transfers and desorption, and not additions or most other reverse steps, which may be faster.", "cycle": {"simulation": "rev-vdW-DF2's at 300 °C", "outcome": "self-limited growth, with solid C favoured", "its last cycle's balance for each Ru atom, to two figures, without traces but with side reactions, which an endless supply of gas can make huge": "Ru(Me-amd)2(CO)2(g) → Ru(s) + 1.2 C2H4(g) + 4 HCN(g) + 2 CO(g) + 1.4 H2(g) + 1.6 CH4(g)", "route": "One closed route along that cycle's net flows, for one unit of Ru. Others run beside it, so its net reaction needn't be the balance. On balance this route takes up no CH3CH2I and H2.", "net": {"reaction": "Ru(Me-amd)2(CO)2(g) → Ru(s) + 1/2 C2H4(g) + 4 HCN(g) + 2 CO(g) + 3 CH4(g)", "electronic energy, and free energy at 200, 300 and 400 °C with each gas at 1 bar, in eV": {"rev-vdW-DF2": [6.38, -0.34, -1.58, -2.81], "r²SCAN+rVV10": [6.87, 0.15, -1.08, -2.31], "optB88-vdW": [6.13, -0.58, -1.82, -3.05], "RPBE": [4.21, -2.51, -3.75, -4.98]}, "agreement": "The functionals agree on the sign at 300 °C, where they differ by up to 2.67 eV, or 130% of its mean size.", "by_other_methods": {"about": "Enthalpy at 298 K, partly from measurement. The gases and the solid's free atoms are in each method, in Gaussians, with rev-vdW-DF2's vibrations. The atoms condense by their elements' measured enthalpies of sublimation (CRC Handbook, 2000), and a compound forms from its elements in rev-vdW-DF2. It has no spin–orbit coupling, whose lowering of a heavy atom would put deposition further downhill. No rate or simulation uses it. Against the tabulated enthalpies of 12 reductions of gaseous halides and oxides by H₂, the mean absolute error was 0.46 eV (20% of the mean size) in ωB97M-V, 0.55 (23%) in ωB97M(2) and 0.35 (15%) in CCSD(T). So ωB97M-V missed our pass mark (0.5 eV and 15%). On the 26 reactions by which the slabs' methods were checked, the mean absolute error was 0.72 eV (21% of the mean size) in ωB97M-V, 0.85 (25%) in ωB97M(2) and 0.32 (9.4%) in CCSD(T). On the 3 that burn ligands, the mean absolute error was 1.68 eV (2.7% of the mean size) in ωB97M-V, 1.68 (2.7%) in ωB97M(2) and 0.32 (2.1%) in CCSD(T) (on the 1 that gave a value). No scored case had Rh or Ir.", "enthalpy_at_25_°C_eV": {"CCSD(T)": 3.77, "ωB97M-V": 3.79, "ωB97M(2)": 4.26}}}, "doses": [{"dose": "Ru(Me-amd)2(CO)2", "sum": "Ru(Me-amd)2(CO)2(g) → Ru(s) + 4 HCN(g) + 2 CO(g) + 6 H2(g) + 2 CHC*", "steps": [{"step": "Ru(Me-amd)2(CO)2(g) → Ru(Me-amd)2(CO)2*", "rev-vdW-DF2": [-4.72, 0.0, 3.6, 3.6, 3.6], "r²SCAN+rVV10": [-5.53, 0.0, 3.6, 3.6, 3.6], "optB88-vdW": [-4.61, 0.0, 3.6, 3.6, 3.6], "RPBE": [-0.78, 0.0, 0.0, -1.4, -2.3]}, {"step": "Ru(Me-amd)2(CO)2* → Ru(Me-amd)(CO)2* + Me-amd*", "note": "Its top is the highest of several saddles.", "rev-vdW-DF2": [-0.67, 0.33, 10.3, 10.9, 11.4], "r²SCAN+rVV10": [-0.61, 0.4, 9.6, 10.3, 10.9], "optB88-vdW": [-0.58, 0.22, 11.4, 11.9, 12.2], "RPBE": [-0.78, 0.0, 13.0, 13.1, 13.1], "bonds_at_the_saddle": "Ru–N 2.71 Å", "log10_prefactor": 13.8}, {"step": "Ru(Me-amd)(CO)2* → Ru(Me-amd)(CO)* + CO*", "rev-vdW-DF2": [0.04, 0.51, 7.8, 8.8, 9.5], "r²SCAN+rVV10": [0.01, 0.49, 8.0, 9.0, 9.6], "optB88-vdW": [-0.08, 0.45, 8.4, 9.3, 9.9], "RPBE": [-0.53, 0.31, 9.9, 10.5, 10.9], "bonds_at_the_saddle": "Ru–O 2.88 Å", "log10_prefactor": 13.2}, {"step": "Ru(Me-amd)(CO)* → Ru(CO)* + Me-amd*", "rev-vdW-DF2": [0.25, 0.49, 8.0, 8.9, 9.6], "r²SCAN+rVV10": [0.22, 0.5, 7.9, 8.8, 9.4], "optB88-vdW": [0.31, 0.5, 8.0, 8.9, 9.5], "RPBE": [0.23, 0.44, 8.6, 9.4, 9.9], "bonds_at_the_saddle": "Ru–N 3.60 Å", "log10_prefactor": 13.2}, {"step": "Me-amd* → CH3NC(CH3)NCH2* + H*", "times": "2", "rev-vdW-DF2": [-0.42, 0.44, 10.0, 10.6, 11.1], "r²SCAN+rVV10": [-0.42, 0.48, 9.7, 10.3, 10.8], "optB88-vdW": [-0.33, 0.54, 9.0, 9.8, 10.4], "RPBE": [-0.32, 0.51, 9.3, 10.0, 10.5], "bonds_at_the_saddle": "C–H 1.50 Å", "log10_prefactor": 14.5}, {"step": "CH3NC(CH3)NCH2* → CH3NC(CH3)NCH* + H*", "times": "2", "rev-vdW-DF2": [-0.17, 0.47, 9.4, 10.0, 10.5], "r²SCAN+rVV10": [-0.23, 0.43, 9.7, 10.3, 10.8], "optB88-vdW": [-0.07, 0.56, 8.4, 9.2, 9.8], "RPBE": [-0.11, 0.51, 8.9, 9.7, 10.2], "bonds_at_the_saddle": "C–H 1.53 Å", "log10_prefactor": 14.1}, {"step": "CH3NC(CH3)NCH* → CH3NC(CH3)NC* + H*", "times": "2", "rev-vdW-DF2": [-0.12, 0.59, 8.0, 8.8, 9.5], "r²SCAN+rVV10": [-0.23, 0.51, 8.7, 9.5, 10.0], "optB88-vdW": [-0.08, 0.63, 7.4, 8.4, 9.1], "RPBE": [-0.24, 0.55, 8.4, 9.2, 9.7], "bonds_at_the_saddle": "C–H 1.45 Å", "log10_prefactor": 14.0}, {"step": "CH3NC(CH3)NC* → CH2NC(CH3)NC* + H*", "times": "2", "rev-vdW-DF2": [-0.36, 0.4, 10.1, 10.6, 10.9], "r²SCAN+rVV10": [-0.37, 0.43, 9.8, 10.3, 10.7], "optB88-vdW": [-0.26, 0.5, 9.0, 9.7, 10.2], "RPBE": [-0.19, 0.55, 8.5, 9.3, 9.8], "bonds_at_the_saddle": "C–H 1.55 Å", "log10_prefactor": 14.1}, {"step": "CH2NC(CH3)NC* → CHNC(CH3)NC* + H*", "times": "2", "rev-vdW-DF2": [-0.36, 0.27, 11.5, 11.8, 12.0], "r²SCAN+rVV10": [-0.37, 0.27, 11.5, 11.8, 12.0], "optB88-vdW": [-0.26, 0.36, 10.5, 10.9, 11.3], "RPBE": [-0.25, 0.36, 10.5, 11.0, 11.3], "bonds_at_the_saddle": "C–H 1.59 Å", "log10_prefactor": 14.1}, {"step": "CHNC(CH3)NC* → CNC(CH3)NC* + H*", "times": "2", "rev-vdW-DF2": [-0.25, 0.38, 10.2, 10.7, 11.0], "r²SCAN+rVV10": [-0.33, 0.17, 12.4, 12.5, 12.6], "optB88-vdW": [-0.22, 0.47, 9.2, 9.8, 10.3], "RPBE": [-0.37, 0.57, 8.1, 8.9, 9.6], "bonds_at_the_saddle": "C–H 1.50 Å", "log10_prefactor": 14.0}, {"step": "CNC(CH3)NC* → CNC(CH2)NC* + H*", "times": "2", "rev-vdW-DF2": [0.04, 0.83, 4.1, 5.4, 6.3], "r²SCAN+rVV10": [-0.16, 0.68, 5.8, 6.7, 7.5], "optB88-vdW": [0.24, 1.04, 2.0, 3.6, 4.8], "RPBE": [0.69, 1.44, -2.3, 0.1, 1.8], "bonds_at_the_saddle": "C–H 1.53 Å", "log10_prefactor": 12.7}, {"step": "CNC(CH2)NC* → CH2CNC* + CN*", "times": "2", "rev-vdW-DF2": [0.17, 1.08, 2.7, 4.6, 6.0], "r²SCAN+rVV10": [0.11, 1.14, 2.1, 4.1, 5.6], "optB88-vdW": [0.14, 1.07, 2.8, 4.7, 6.1], "RPBE": [0.07, 1.06, 2.9, 4.8, 6.2], "bonds_at_the_saddle": "N–C 2.01 Å", "log10_prefactor": 14.1}, {"step": "CH2CNC* → CH2C* + CN*", "times": "2", "rev-vdW-DF2": [-0.73, 0.45, 9.0, 9.8, 10.4], "r²SCAN+rVV10": [-0.88, 0.46, 8.9, 9.7, 10.3], "optB88-vdW": [-0.78, 0.44, 9.1, 9.9, 10.4], "RPBE": [-0.82, 0.43, 9.2, 10.0, 10.5], "bonds_at_the_saddle": "N–C 1.83 Å", "log10_prefactor": 13.8}, {"step": "Ru(CO)* → Ru* + CO*", "rev-vdW-DF2": [-0.19, 0.27, 10.0, 10.5, 10.9], "r²SCAN+rVV10": [-0.21, 0.27, 9.9, 10.5, 10.8], "optB88-vdW": [-0.22, 0.26, 10.1, 10.5, 10.9], "RPBE": [-0.22, 0.31, 9.6, 10.2, 10.6], "bonds_at_the_saddle": "Ru–C 2.84 Å", "log10_prefactor": 12.9}, {"step": "CH2C* → CHC* + H*", "times": "2", "rev-vdW-DF2": [-0.1, 0.81, 6.2, 7.5, 8.4], "r²SCAN+rVV10": [-0.18, 0.77, 6.6, 7.8, 8.7], "optB88-vdW": [0.03, 0.94, 4.8, 6.3, 7.4], "RPBE": [0.05, 0.93, 4.9, 6.4, 7.4], "bonds_at_the_saddle": "C–H 1.48 Å", "log10_prefactor": 14.6}, {"step": "CN* + H* → HCN*", "times": "4", "rev-vdW-DF2": [0.1, 0.85, 4.3, 5.9, 7.0], "r²SCAN+rVV10": [0.2, 0.9, 3.7, 5.4, 6.6], "optB88-vdW": [0.11, 0.86, 4.2, 5.8, 6.9], "RPBE": [0.16, 0.84, 4.4, 6.0, 7.1], "bonds_at_the_saddle": "C–H 1.47 Å", "log10_prefactor": 13.4}, {"step": "HCN* → HCN(g)", "times": "4", "rev-vdW-DF2": [2.05, 2.05, -4.6, -0.9, 1.7], "r²SCAN+rVV10": [2.3, 2.3, -7.3, -3.1, -0.2], "optB88-vdW": [1.86, 1.86, -2.7, 0.7, 3.1], "RPBE": [1.21, 1.21, 4.3, 6.4, 8.0], "log10_prefactor": 17.1}, {"step": "CO* → CO(g)", "times": "2", "rev-vdW-DF2": [2.03, 2.03, -5.3, -1.7, 0.8], "r²SCAN+rVV10": [2.22, 2.22, -7.3, -3.4, -0.6], "optB88-vdW": [1.99, 1.99, -4.8, -1.3, 1.1], "RPBE": [1.65, 1.65, -1.2, 1.7, 3.7], "log10_prefactor": 16.2}, {"step": "2 H* → H2*, with no saddle by assumption", "times": "6", "note": "Many starts of H2* fell apart as they relaxed on the learned potential PET-MAD, so the simulation lets it split and rejoin with no saddle, beside any path that has one. DFT didn't test that.", "reaction_energy_eV": {"rev-vdW-DF2": 0.71, "r²SCAN+rVV10": 0.77, "optB88-vdW": 0.67, "RPBE": 0.66}}, {"step": "H2* → H2(g)", "times": "6", "rev-vdW-DF2": [0.52, 0.52, 9.1, 9.9, 10.5], "r²SCAN+rVV10": [0.69, 0.69, 7.3, 8.5, 9.3], "optB88-vdW": [0.44, 0.44, 9.9, 10.6, 11.1], "RPBE": [0.28, 0.28, 11.6, 12.0, 12.3], "log10_prefactor": 14.5}, {"step": "Ru* → Ru(s)", "reaction_energy_eV": {"rev-vdW-DF2": -1.34, "r²SCAN+rVV10": -1.37, "optB88-vdW": -1.26, "RPBE": -1.24}}]}, {"dose": "H2", "sum": "6 H2(g) + 2 CHC* → 1/2 C2H4(g) + 3 CH4(g)", "steps": [{"step": "H2(g) → H2*", "times": "6", "rev-vdW-DF2": [-0.52, 0.0, 5.8, 5.7, 5.7], "r²SCAN+rVV10": [-0.69, 0.0, 5.8, 5.7, 5.7], "optB88-vdW": [-0.44, 0.0, 5.8, 5.7, 5.7], "RPBE": [-0.28, 0.0, 5.8, 5.7, 5.7]}, {"step": "H2* → 2 H*, with no saddle by assumption", "times": "6", "note": "Many starts of H2* fell apart as they relaxed on the learned potential PET-MAD, so the simulation lets it split and rejoin with no saddle, beside any path that has one. DFT didn't test that.", "reaction_energy_eV": {"rev-vdW-DF2": -0.71, "r²SCAN+rVV10": -0.77, "optB88-vdW": -0.67, "RPBE": -0.66}}, {"step": "CHC* + H* → C2H2*", "times": "3/2", "rev-vdW-DF2": [0.07, 0.75, 5.4, 6.8, 7.8], "r²SCAN+rVV10": [0.15, 0.8, 4.9, 6.4, 7.5], "optB88-vdW": [0.02, 0.75, 5.4, 6.9, 7.8], "RPBE": [0.01, 0.74, 5.5, 6.9, 7.9], "bonds_at_the_saddle": "C–H 1.59 Å", "log10_prefactor": 13.4}, {"step": "C2H2* → 2 CH*", "times": "3/2", "rev-vdW-DF2": [-0.42, 0.8, 4.8, 6.2, 7.2], "r²SCAN+rVV10": [-0.53, 0.82, 4.5, 6.0, 7.0], "optB88-vdW": [-0.45, 0.78, 5.0, 6.3, 7.3], "RPBE": [-0.38, 0.79, 4.9, 6.3, 7.3], "bonds_at_the_saddle": "C–C 2.09 Å", "log10_prefactor": 13.2}, {"step": "CHC* + H* → CH2C*", "times": "1/2", "rev-vdW-DF2": [0.1, 0.9, 3.8, 5.4, 6.6], "r²SCAN+rVV10": [0.18, 0.94, 3.3, 5.1, 6.3], "optB88-vdW": [-0.03, 0.91, 3.7, 5.4, 6.6], "RPBE": [-0.05, 0.89, 3.9, 5.6, 6.8], "bonds_at_the_saddle": "C–H 1.48 Å", "log10_prefactor": 13.4}, {"step": "CH2C* + H* → CH2CH*", "times": "1/2", "rev-vdW-DF2": [0.52, 0.62, 6.5, 7.7, 8.5], "r²SCAN+rVV10": [0.57, 0.66, 6.1, 7.3, 8.2], "optB88-vdW": [0.5, 0.62, 6.5, 7.7, 8.5], "RPBE": [0.49, 0.6, 6.7, 7.8, 8.6], "bonds_at_the_saddle": "C–H 1.52 Å", "log10_prefactor": 13.1}, {"step": "CH2CH* + H* → C2H4*", "times": "1/2", "rev-vdW-DF2": [0.31, 0.59, 6.7, 7.9, 8.7], "r²SCAN+rVV10": [0.35, 0.62, 6.4, 7.6, 8.4], "optB88-vdW": [0.27, 0.59, 6.7, 7.9, 8.7], "RPBE": [0.28, 0.58, 6.8, 8.0, 8.7], "bonds_at_the_saddle": "C–H 1.57 Å", "log10_prefactor": 13.1}, {"step": "C2H4* → C2H4(g)", "times": "1/2", "rev-vdW-DF2": [1.45, 1.45, 1.4, 4.1, 6.0], "r²SCAN+rVV10": [1.72, 1.72, -1.5, 1.7, 3.9], "optB88-vdW": [1.28, 1.28, 3.3, 5.6, 7.3], "RPBE": [0.53, 0.53, 11.2, 12.2, 12.9], "log10_prefactor": 16.9}, {"step": "CH* + H* → CH2*", "times": "3", "rev-vdW-DF2": [0.59, 0.66, 6.1, 7.4, 8.2], "r²SCAN+rVV10": [0.65, 0.71, 5.5, 6.9, 7.8], "optB88-vdW": [0.57, 0.66, 6.1, 7.4, 8.2], "RPBE": [0.55, 0.62, 6.5, 7.7, 8.5], "bonds_at_the_saddle": "C–H 1.50 Å", "log10_prefactor": 13.1}, {"step": "CH2* + H* → CH3*", "times": "3", "rev-vdW-DF2": [0.19, 0.63, 6.2, 7.4, 8.3], "r²SCAN+rVV10": [0.24, 0.67, 5.7, 7.0, 7.9], "optB88-vdW": [0.13, 0.62, 6.3, 7.5, 8.4], "RPBE": [0.12, 0.6, 6.5, 7.7, 8.5], "bonds_at_the_saddle": "C–H 1.59 Å", "log10_prefactor": 12.9}, {"step": "CH3* + H* → CH4*", "times": "3", "rev-vdW-DF2": [0.52, 1.16, 1.8, 4.1, 5.7], "r²SCAN+rVV10": [0.67, 1.28, 0.6, 3.1, 4.8], "optB88-vdW": [0.31, 1.06, 2.9, 5.0, 6.5], "RPBE": [-0.01, 0.96, 4.0, 5.9, 7.2], "bonds_at_the_saddle": "C–H 1.56 Å", "log10_prefactor": 14.3}, {"step": "CH4* → CH4(g)", "times": "3", "rev-vdW-DF2": [0.13, 0.13, 11.4, 11.4, 11.4], "r²SCAN+rVV10": [0.18, 0.18, 10.8, 10.9, 11.0], "optB88-vdW": [0.16, 0.16, 10.9, 11.1, 11.1], "RPBE": [-0.11, 0.0, 13.0, 13.1, 13.1], "log10_prefactor": 12.5}]}]}, "competing_reactions": {"fastest_steps_of_each_reactant_and_ligand": {"Ru(Me-amd)2(CO)2*": [{"step": "Ru(Me-amd)2(CO)2* → Ru(Me-amd)(CO)2* + Me-amd*", "values": "as above"}, {"step": "Ru(Me-amd)2(CO)2* → Ru(Me-amd)2(CO)* + CO*", "rev-vdW-DF2": [-0.34, 0.25, 10.2, 10.6, 10.9], "r²SCAN+rVV10": [-0.25, 0.33, 9.3, 9.9, 10.3], "optB88-vdW": [-0.28, 0.25, 10.2, 10.6, 10.9], "RPBE": [-0.29, 0.36, 9.1, 9.7, 10.1], "bonds_at_the_saddle": "Ru–C 2.19 Å", "log10_prefactor": 12.8}, {"step": "Ru(Me-amd)2(CO)2* → Ru(CH3NC(CH3)NCH2)(Me-amd)(CO)2* + H*", "rev-vdW-DF2": [-0.48, 0.41, 9.9, 10.5, 10.9], "r²SCAN+rVV10": [-0.49, 0.45, 9.4, 10.1, 10.6], "optB88-vdW": [-0.4, 0.49, 9.0, 9.7, 10.3], "RPBE": [-0.42, 0.46, 9.3, 10.0, 10.5], "bonds_at_the_saddle": "C–H 1.45 Å", "log10_prefactor": 14.1}, {"step": "Ru(Me-amd)2(CO)2* → Ru(Me-amd)2(CO)2(g)", "rev-vdW-DF2": [4.72, 4.72, -25.3, -16.6, -10.4], "r²SCAN+rVV10": [5.53, 5.53, -33.9, -23.7, -16.5], "optB88-vdW": [4.61, 4.61, -24.2, -15.6, -9.6], "RPBE": [0.78, 0.78, 13.0, 13.1, 13.1], "log10_prefactor": 24.9}], "CH3CH2I*": [{"step": "CH3CH2I* → C2H5* + I*", "note": "In DFT further bonds parted beyond its top.", "rev-vdW-DF2": [-1.63, 0.1, 12.6, 12.7, 12.8], "r²SCAN+rVV10": [-1.84, 0.13, 12.3, 12.5, 12.6], "optB88-vdW": [-1.51, 0.11, 12.5, 12.7, 12.7], "RPBE": [-1.32, 0.16, 12.0, 12.2, 12.4], "bonds_at_the_saddle": "C–I 2.59 Å", "log10_prefactor": 13.6}, {"step": "CH3CH2I* → C2H4* + H* + I*", "note": "In DFT further bonds parted beyond its top. No minimum was found for CH2CH2I*, whose pieces stand for it.", "rev-vdW-DF2": [-2.09, 0.1, 12.6, 12.7, 12.8], "r²SCAN+rVV10": [-2.39, 0.13, 12.3, 12.5, 12.6], "optB88-vdW": [-1.86, 0.11, 12.5, 12.6, 12.7], "RPBE": [-1.54, 0.17, 12.0, 12.2, 12.3], "bonds_at_the_saddle": "C–H 1.17 Å", "log10_prefactor": 13.6}, {"step": "CH3CH2I* → CH3CH2I(g)", "rev-vdW-DF2": [1.43, 1.43, 1.5, 4.0, 5.7], "r²SCAN+rVV10": [1.64, 1.64, -0.8, 2.1, 4.1], "optB88-vdW": [1.4, 1.4, 1.8, 4.3, 6.0], "RPBE": [0.44, 0.44, 12.0, 12.7, 13.1], "log10_prefactor": 16.6}], "H2*": [{"step": "H2* → 2 H*", "rev-vdW-DF2": [-0.71, 0.04, 13.0, 13.1, 13.1], "r²SCAN+rVV10": [-0.77, 0.02, 13.0, 13.1, 13.1], "optB88-vdW": [-0.67, 0.05, 13.0, 13.1, 13.1], "RPBE": [-0.66, 0.04, 13.0, 13.1, 13.1], "bonds_at_the_saddle": "H–H 1.18 Å", "log10_prefactor": 13.4}, {"step": "H2* → H2(g)", "values": "as above"}], "Me-amd*": [{"step": "Me-amd* → CH3NC(CH3)NCH2* + H*", "values": "as above"}], "CO*": [{"step": "CO* → CO(g)", "values": "as above"}, {"step": "CO* → C* + O*", "rev-vdW-DF2": [-0.25, 2.03, -8.7, -5.1, -2.5], "r²SCAN+rVV10": [-0.44, 2.07, -9.1, -5.4, -2.8], "optB88-vdW": [-0.18, 2.13, -9.8, -5.9, -3.2], "RPBE": [0.21, 2.42, -12.9, -8.5, -5.4], "bonds_at_the_saddle": "C–O 1.77 Å", "log10_prefactor": 12.8}]}, "the_precursor_alone": {"about": "One dose and purge of the precursor on the clean face at 400 °C, in rev-vdW-DF2's simulation.", "gases_given_off_less_taken_up_per_nm2": {"H2(g)": 21, "HCN(g)": 12, "CO(g)": 6.1, "Ru(Me-amd)2(CO)2(g)": -3.0, "C2H2(g)": 0.016}, "left_on_each_nm2": {"C2*": 5.8, "C*": 0.15, "CHC*": 0.15, "CH*": 0.098}, "one_of_its_routes": "Ru(Me-amd)2(CO)2(g) → Ru(s) + 4 HCN(g) + 2 CO(g) + 7 H2(g) + 2 C2*", "steps": [{"step": "Ru(Me-amd)2(CO)2(g) → Ru(Me-amd)2(CO)2*", "values": "as above"}, {"step": "Ru(Me-amd)2(CO)2* → Ru(Me-amd)(CO)2* + Me-amd*", "values": "as above"}, {"step": "Ru(Me-amd)(CO)2* → Ru(Me-amd)(CO)* + CO*", "values": "as above"}, {"step": "Ru(Me-amd)(CO)* → Ru(CO)* + Me-amd*", "values": "as above"}, {"step": "Me-amd* → CH3NC(CH3)NCH2* + H*", "times": "2", "values": "as above"}, {"step": "CH3NC(CH3)NCH2* → CH3NC(CH3)NCH* + H*", "times": "2", "values": "as above"}, {"step": "CH3NC(CH3)NCH* → CH3NC(CH3)NC* + H*", "times": "2", "values": "as above"}, {"step": "CH3NC(CH3)NC* → CH2NC(CH3)NC* + H*", "times": "2", "values": "as above"}, {"step": "CH2NC(CH3)NC* → CHNC(CH3)NC* + H*", "times": "2", "values": "as above"}, {"step": "CHNC(CH3)NC* → CNC(CH3)NC* + H*", "times": "2", "values": "as above"}, {"step": "CNC(CH3)NC* → CNC(CH2)NC* + H*", "times": "2", "values": "as above"}, {"step": "CNC(CH2)NC* → CH2CNC* + CN*", "times": "2", "values": "as above"}, {"step": "CH2CNC* → CH2C* + CN*", "times": "2", "values": "as above"}, {"step": "Ru(CO)* → Ru* + CO*", "values": "as above"}, {"step": "CH2C* → CHC* + H*", "times": "2", "values": "as above"}, {"step": "CHC* → C2* + H*", "times": "2", "rev-vdW-DF2": [0.48, 1.31, 0.7, 2.9, 4.5], "r²SCAN+rVV10": [0.42, 1.31, 0.7, 2.9, 4.5], "optB88-vdW": [0.52, 1.35, 0.3, 2.6, 4.2], "RPBE": [0.55, 1.37, 0.0, 2.4, 4.0], "bonds_at_the_saddle": "C–H 1.60 Å", "log10_prefactor": 14.4}, {"step": "CN* + H* → HCN*", "times": "4", "values": "as above"}, {"step": "HCN* → HCN(g)", "times": "4", "values": "as above"}, {"step": "CO* → CO(g)", "times": "2", "values": "as above"}, {"step": "2 H* → H2*, with no saddle by assumption", "times": "7", "values": "as above"}, {"step": "H2* → H2(g)", "times": "7", "values": "as above"}, {"step": "Ru* → Ru(s)", "values": "as above"}]}, "by_thermodynamics": {"about": "Each reactant's most favourable overall reaction by itself or with the film, whatever its rate, among the calculated solids and this network's gases, by rev-vdW-DF2's free energy at 300 °C.", "Ru(Me-amd)2(CO)2": {"reaction": "Ru(Me-amd)2(CO)2(g) → Ru(s) + 9/2 C(s) + CO2(g) + 2 N2(g) + 9/2 CH4(g)", "electronic energy, and free energy at 200, 300 and 400 °C with each gas at 1 bar, in eV": {"rev-vdW-DF2": [-3.36, -7.7, -8.5, -9.28], "r²SCAN+rVV10": [-3.4, -7.74, -8.54, -9.33], "optB88-vdW": [-3.38, -7.72, -8.52, -9.3], "RPBE": [-4.24, -8.58, -9.38, -10.17]}, "agreement": "The functionals agree on the sign at 300 °C, where they differ by up to 0.88 eV, or 10% of its mean size."}, "CH3CH2I": {"reaction": "CH3CH2I(g) → C(s) + CH4(g) + HI(g)", "electronic energy, and free energy at 200, 300 and 400 °C with each gas at 1 bar, in eV": {"rev-vdW-DF2": [-0.24, -0.93, -1.03, -1.14], "r²SCAN+rVV10": [-0.23, -0.91, -1.02, -1.12], "optB88-vdW": [-0.24, -0.92, -1.03, -1.14], "RPBE": [-0.18, -0.86, -0.97, -1.08]}, "agreement": "The functionals agree on the sign at 300 °C, where they differ by up to 0.06 eV, or 6% of its mean size."}, "H2": "none"}, "decomposition_in_the_gas": {"method": "Single points in Gaussian bases in our DFT code, on PBE0-D3(BJ) structures, for the single steps that a search with the learned potential OrbMol-v2 found likeliest. Saddles have transition-state theory's rates, and bonds that break without one a ceiling, from rejoining at every collision. The rates are for 10 Pa of the vapour in 100 Pa of N2, and are forward ones alone, so less is lost where the products rejoin. Surfaces, chains and routes of several steps aren't counted, and can be far faster. Against 5 measured rates of silanes' and aluminium alkyls' eliminations at high pressure, the rates were off by a mean factor of 18.1 in ωB97M-V, 19.8 in PBE0-D3(BJ) and 86.0 in r²SCAN-D4. As free-energy barriers, in ωB97M-V, 8 differences between them of over 0.2 eV (0.68 on average) were 29% off, and 100% had the right sign. So ωB97M-V missed our pass mark (tenfold, with differences under 50% off and 85% right in sign). No transition metal's rate was checked, nor the slowing at low pressure. These rates aren't in the simulation.", "Ru(Me-amd)2(CO)2": {"fastest_at_400_°C": "Ru(Me-amd)2(CO)2 → Ru(Me-amd)2(CO) + CO", "log10 of a ceiling on the calculated channels' forward rate per second at 200, 300 and 400 °C": {"ωB97M-V": [0.5, 3.6, 5.7], "PBE0-D3(BJ)": [-1.7, 1.6, 4.0], "r²SCAN-D4": [-1.7, 2.1, 3.8], "ωB97M(2)": [-1.5, 2.0, 4.4], "CCSD(T)": [-0.5, 2.7, 5.0]}}, "CH3CH2I": {"fastest_at_400_°C": "CH3CH2I → C2H5 + I", "log10 of a ceiling on the calculated channels' forward rate per second at 200, 300 and 400 °C": {"ωB97M-V": [-9.1, -5.1, -2.4], "PBE0-D3(BJ)": [-9.4, -5.3, -2.5], "r²SCAN-D4": [-8.0, -4.2, -1.5], "ωB97M(2)": [-10.2, -6.0, -3.1], "CCSD(T)": [-10.0, -5.8, -3.0]}}, "H2": {"fastest_at_400_°C": "H2 → 2 H", "log10 of a ceiling on the calculated channels' forward rate per second at 200, 300 and 400 °C": {"ωB97M-V": [-39.8, -31.6, -25.8], "PBE0-D3(BJ)": [-38.0, -30.1, -24.5], "r²SCAN-D4": [-39.4, -31.3, -25.6], "ωB97M(2)": [-39.8, -31.6, -25.8], "CCSD(T)": [-40.2, -31.9, -26.1]}}}}, "simulated_growth": {"about": "Simulated every 25 °C. Growth is the metal's atoms a nm² in the last cycle, and counts from 0.15. It's unlimited, as in chemical vapour deposition, if it's over 30 or if a dose of the precursor by itself still deposits over a quarter as much after 200 to 1,900 s of it, on the shared steps, which lack any traps or routes that this cycle's add. That deposit may then still be changing, by tenfold or more. What one reactant deposits otherwise is named at about that share, and etching is a net loss of the metal. Such rates assume an endless supply of gas. Self-limited growth needn't be saturated, since the cycle may clear the residues that stop a reactant by itself. A window is where growth is self-limited, the metal's share of the deposit is within 9 at.% of the film's, the precursor doesn't go on depositing with its residues, and no foreign solid is named. One is named only if it's favoured at the end of every dose (in unlimited growth, of the precursor's), among the elements and the incomplete set of compounds, nearly all binary, that were calculated. The face also has to hold over one atom a nm² of each of its foreign elements, even if only in whole ligands, so a solid may be favoured within a window too. Of several, the one that gains most for each of its atoms is named, though another may be more stable. Wherever growth passed those tests as self-limited, up to five cycles were also run with the precursor's dose 100 times as long, and likewise with that of any co-reactant with Al or Zn. The precursor's part of a deposit is its metal, and that co-reactant's is all the rest. Unless that part was then under 4.5 atoms a nm², or under 7.5 times the usual growth, whole runs followed with the dose 10 and 100 times as long, and one that swings gives its mean. A rise from one length to the next is steep if each usual dose's length adds over 0.15 atoms a nm², and over a quarter of the usual growth. Growth doesn't count as self-limited where that part passes 45 atoms a nm² (80 for the precursor on a metal, with a co-reactant of Si or B, or with one of Al or Zn where the precursor alone deposits under 0.15) with or after a steep rise, even if it then levels off. Where the hundredfold dose gave under 45, but over 13.5 and over 22.5 times the usual growth, a dose 1,000 times as long was run too, which counts only if its own rise is steep. All those runs start from the clean face, which a longer dose can poison sooner, so a rise can be missed. The amounts are given up to 400 °C, and not for the further runs. All four functionals put every checked deposition from a halide, a carbonyl or RuO4 too far uphill, by about half of its enthalpy's mean size, so a lack of growth, or etching, may be false even where they agree.", "doubt": "As the precursor lands, a ligand already lets go of much of its hold on the metal, so its binding includes that, and its first barriers aren't those of the whole molecule. Whether a search finds such a form is partly chance, and can make similar precursors' binding differ by over 2 eV. The precursor's carbon has no sink in the model's main runs, so any that stays shuts the face, and limits the growth by assumption. A lack of deposition by the precursor alone, or a window's upper end, is therefore no sign that it's stable. In the other limit, if its carbon can also become graphite with no barrier, which may be too easy, the precursor alone first goes on depositing at 175 °C in rev-vdW-DF2. Only bare C atoms and chains become graphite, so any other fragments can jam the face, and delay that by over 100 K.", "rev-vdW-DF2": {"outcomes": {"50 to 150 °C": "no growth of Ru, with solid C favoured", "175 to 650 °C": "self-limited growth, with solid C favoured"}, "°C": [100, 150, 200, 250, 300, 350, 400], "Ru in a cycle": [0, 0.061, 0.45, 0.92, 1.3, 1.7, 2.0], "Ru from the precursor alone, with no sink for its carbon": [0, 0.017, 0, 0, 0, 0, 0], "Ru from the precursor alone, if its residues can form solids, and its carbon graphite, with no barrier": [0, 0.079, 0.54, 6.2, 36, 13, 52], "C left in broken ligands by its first dose": [12, 14, 12, 13, 13, 12, 12], "at_150_°C_where_the_cycles_give_no_growth": {"left_on_each_nm2": {"CH*": 12, "I*": 6.9, "H*": 0.53, "CNC(CH2)NC*": 0.29}, "most_limiting_step": "CH3* + H* → CH4*, in the dose and purge of H2. Its barrier on the bare face is 1.16 eV. Made ten times faster both ways, it raises the growth a few cycles later from 0.061 to 0.28, the most of 25 tried that pile up no residue. Over the last 20 of 200 more cycles the mean growth is 0.27 with that haste, and 0.061 without."}}, "r²SCAN+rVV10": {"outcomes": {"50 °C": "no growth of Ru", "75 to 175 °C": "no growth of Ru, with solid C favoured", "200 to 275 °C": "self-limited growth, with solid C favoured", "300 to 650 °C": "self-limited growth"}, "°C": [100, 150, 200, 250, 300, 350, 400], "Ru in a cycle": [0, 0.022, 0.21, 1.2, 2.4, 2.6, 2.7], "Ru from the precursor alone, with no sink for its carbon": [0, 0, 0.011, 0, 0, 0, 0], "Ru from the precursor alone, if its residues can form solids, and its carbon graphite, with no barrier": [0, 0, 0.25, 0.6, 3.6, 13, 56], "C left in broken ligands by its first dose": [12, 12, 15, 12, 13, 13, 12], "at_175_°C_where_the_cycles_give_no_growth": {"left_on_each_nm2": {"I*": 6.9, "H*": 3.2, "CNC(CH2)NC*": 2.8, "CH*": 1.7}, "most_limiting_step": "CNC(CH2)NC* → CH2CNC* + CN*, in the dose and purge of H2. Its barrier on the bare face is 1.14 eV. Made ten times faster both ways, it raises the growth a few cycles later from 0.074 to 0.21, the most of 27 tried that pile up no residue. Over the last 20 of 200 more cycles the mean growth is 0.17 with that haste, and 0.057 without."}}, "optB88-vdW": {"outcomes": {"50 to 150 °C": "no growth of Ru, with solid C favoured", "175 to 650 °C": "self-limited growth, with solid C favoured"}, "°C": [100, 150, 200, 250, 300, 350, 400], "Ru in a cycle": [0, 0.058, 0.46, 1.1, 1.8, 2.1, 2.2], "Ru from the precursor alone, with no sink for its carbon": [0, 0.0065, 0, 0, 0, 0, 0], "Ru from the precursor alone, if its residues can form solids, and its carbon graphite, with no barrier": [0, 0.017, 0.71, 3.5, 60, 620, 3600], "C left in broken ligands by its first dose": [12, 15, 9.5, 13, 12, 12, 12], "at_150_°C_where_the_cycles_give_no_growth": {"left_on_each_nm2": {"I*": 6.9, "CH*": 2.8, "CNC(CH3)NC*": 2.4, "CNC(CH2)NC*": 0.51}, "most_limiting_step": "CNC(CH2)NC* → CH2CNC* + CN*, in the dose and purge of CH3CH2I. Its barrier on the bare face is 1.07 eV. Made ten times faster both ways, it raises the growth a few cycles later from 0.058 to 0.15, the most of 24 tried that pile up no residue. Over the last 20 of 200 more cycles the mean growth is 0.14 with that haste, and 0.058 without."}}, "RPBE": {"outcomes": {"50 to 625 °C": "no growth of Ru, with solid C favoured", "650 °C": "no growth of Ru"}, "°C": [100, 150, 200, 250, 300, 350, 400], "Ru in a cycle": [0, 0, 0, 0, 0, 0, 0], "Ru from the precursor alone, with no sink for its carbon": [0, 0, 0, 0, 0, 0, 0], "Ru from the precursor alone, if its residues can form solids, and its carbon graphite, with no barrier": [0, 0, 0, 0, 0, 0, 0], "C left in broken ligands by its first dose": [3.2, 3.2, 2.6, 2.3, 1.2, 0.72, 0.45], "at_400_°C_where_the_cycles_give_no_growth": {"left_on_each_nm2": {"I*": 4.4, "C*": 2.7}, "most_limiting_step": "CH2CH* + H* → C2H4*, in the dose and purge of H2. Its barrier on the bare face is 0.58 eV. Made ten times faster both ways, it raises the growth a few cycles later from 4.1e-06 to 6e-05, the most of 50 tried that pile up no residue. Over the last 20 of 200 more cycles the mean growth is 6e-05 with that haste, and 4.1e-06 without."}}, "rev-vdW-DF2, if every adsorbate crowds every other": {"50 °C": "no growth of Ru", "75 to 225 °C": "no growth of Ru, with solid C favoured", "250 to 325 °C": "self-limited growth, with solid C favoured", "350 to 500 °C": "no growth of Ru", "525 to 650 °C": "self-limited growth, with solid C favoured"}, "rev-vdW-DF2, if a metal atom can join or leave the film with one halogen, as at a kink": {"50 to 150 °C": "no growth of Ru, with solid C favoured", "175 to 650 °C": "self-limited growth, with solid C favoured"}}, "one_simulated_cycle": {"about": "Cycle 5 of rev-vdW-DF2's simulation at 300 °C, on each nm². Only the largest amounts are given.", "doses": [{"dose": "Ru(Me-amd)2(CO)2", "gases_given_off_less_taken_up": {"H2(g)": 7.3, "HCN(g)": 5.1, "CO(g)": 2.5, "Ru(Me-amd)2(CO)2(g)": -1.3, "C2H2(g)": 0.013}, "left_after_its_purge": {"I*": 6.9, "CH*": 2.9, "CHC*": 2.7, "C2*": 2.3}}, {"dose": "CH3CH2I", "gases_given_off_less_taken_up": {"H2(g)": 0.69, "CH3CH2I(g)": -0.024, "C2H4(g)": 0.024, "C2H2(g)": 0.019, "I2(g)": 0.011}, "left_after_its_purge": {"I*": 6.9, "C2*": 3.2, "CHC*": 2.2, "CH*": 2.0}}, {"dose": "H2", "gases_given_off_less_taken_up": {"H2(g)": -6.2, "CH4(g)": 2.1, "C2H4(g)": 1.5}, "left_after_its_purge": {"I*": 6.9, "C2*": 1.5, "CHC*": 1.4, "C*": 1.1, "CH*": 0.96}}]}, "simulated_window_up_to_400_°C": {"rev-vdW-DF2": "none", "r²SCAN+rVV10": "300 to 400 °C", "optB88-vdW": "none", "RPBE": "none", "agreement": "The functionals disagree on whether there is one.", "rev-vdW-DF2, if every adsorbate crowds every other": "none", "rev-vdW-DF2, if a metal atom can join or leave the film with one halogen, as at a kink": "none", "what the precursor's own deposition leaves of each window if its carbon can also become graphite with no barrier": {"r²SCAN+rVV10": "none"}, "self-limited growth, without the window's other conditions": {"rev-vdW-DF2": "175 to 400 °C", "r²SCAN+rVV10": "200 to 400 °C", "optB88-vdW": "175 to 400 °C", "RPBE": "none"}}}